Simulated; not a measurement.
{"formula": "GaWMoO6", "space_group": "Pc", "property": "relaxed structure and formation energy", "method": {"name": "r²SCAN+U (U = 3 eV on W and 2.7 eV on Mo)", "program": "dft", "known_error": "On oxides and halides with a U in our tests, it missed measured formation enthalpies by 0.03 eV per atom and volumes by 1% on average. Its competing phases and elements may have used any of our builds. Put on one zero, their energies agreed within 0.13 meV per atom in nine of ten, but about one magnetic run in fifty ended in another state."}, "notes": ["The values with spin–orbit coupling rest on a further run, with no atom moved and the spins started along c. All the others leave it out.", "The energies of the metals with a U, and of O₂, F₂ and Cl₂, each have a shift that is fitted to measured formation enthalpies.", "A label such as O1 counts that element's sites, in the structure's order.", "Our list of phases has no other structure of this formula, so none was compared.", "The formation energy isn't corrected for spin–orbit coupling.", "The gap in r²SCAN+U may be too narrow, but a U on Mo or W can also open a gap in a crystal that is really a metal.", "The magnetic orders were compared without spin–orbit coupling, which is strong on W, and can change which is lowest.", "r²SCAN+U can choose the wrong magnetic order, or give one to a crystal that really has none.", "With a U, an order of the d orbitals can distort a crystal far more than it really does."], "caution": "Some of these results are doubtful; see the notes after them.", "values": {"formation_energy_eV_per_atom": -2.106, "energy_above_hull_meV_per_atom": 39, "band_gap_eV": 1.33, "gap_is_direct": false, "least_direct_gap_eV": 1.4, "density_g_per_cm3": 7.51, "volume_Å3_per_atom": 10.95, "magnetic_order": "antiferromagnetic", "kind_of_order_is_decided_in_this_method": true, "net_moment_μB_per_formula_unit": 0.0, "band_gap_with_spin_orbit_eV": 1.31, "dimensions_of_bonding": 3, "is_polar": true, "nearest_neighbours_Å": {"W–O": 1.9, "Ga–O": 1.94, "Mo–O": 1.99}, "neighbours": {"Ga": "6 O at 1.94 to 2.03 Å [GaO₆ octahedron, angles 78 to 101°]", "W": "6 O at 1.90 to 2.03 Å [WO₆ octahedron, angles 77 to 101°]", "Mo": "6 O at 1.99 to 2.11 Å [MoO₆ octahedron, angles 79 to 101°]", "O1, O2, O3, O4, O5 and O6": "1 W at 1.90 to 2.03 Å, 1 Ga at 1.94 to 2.03 Å and 1 Mo at 1.99 to 2.11 Å"}, "shortest_distances_of_other_pairs_Å": {"W–Mo": 3.08, "Ga–W": 3.11, "Ga–Mo": 3.13}, "lowest_mixture_of_other_formulas": [{"formula": "WMo2O6", "space_group": "P4_2/mnm", "share_of_atoms": 0.5, "formation_energy_eV_per_atom": -2.104, "structure_is_by_analogy": true}, {"formula": "Ga2O3", "space_group": "C2/m", "share_of_atoms": 0.278, "formation_energy_eV_per_atom": -2.176, "structure_is_from": "the Materials Project"}, {"formula": "WO3", "space_group": "Pbcn", "share_of_atoms": 0.222, "formation_energy_eV_per_atom": -2.2, "structure_is_from": "the Materials Project"}], "energy_above_that_mixture_meV_per_atom": 39}, "structure": {"cell": {"a": 4.598, "b": 4.6, "c": 10.345, "beta": 115.74}, "sites": [["Ga", "2a", 0, 0.2484, 0], ["W", "2a", 0.3285, 0.2532, 0.3336], ["Mo", "2a", 0.665, 0.247, 0.6641], ["O", "2a", 0.0444, 0.0411, 0.838], ["O", "2a", 0.2966, 0.4573, 0.4951], ["O", "2a", 0.3586, 0.0571, 0.1658], ["O", "2a", 0.6353, 0.4482, 0.8342], ["O", "2a", 0.7005, 0.0561, 0.4988], ["O", "2a", 0.9744, 0.4424, 0.1663]], "relaxed_in": "r²SCAN+U (U = 3 eV on W and 2.7 eV on Mo)", "before_relaxation": {"source": "a calculated one from the Alexandria database", "space_group": "P4_2nm", "cell": {"a": 4.668, "c": 9.523}, "sites": [["Ga", "2a", 0, 0, 0], ["W", "2a", 0, 0, 0.3334], ["Mo", "2a", 0, 0, 0.6656], ["O", "4c", 0.1927, 0.1927, 0.1651], ["O", "4c", 0.1981, 0.1981, 0.4964], ["O", "4c", 0.2023, 0.2023, 0.8357]]}}, "notes_on_the_results": {"notes": ["DFT reaches this structure both by itself and after a learned potential has taken the relaxation's first steps. No distortion of lower symmetry was looked for, except any that an order of spins or orbitals brings, so the crystal may be unstable against one.", "The hull is built from a list of measured and predicted phases of these elements, in the same method. Most of those were relaxed by a learned potential and then loosely by DFT, which in a few left the potential's cell as it was. Where a further search of such a phase's structure and magnetic order ended lower and lowers the hull, that result counts.", "The crystal's relaxation began in space group P4_2nm with 18 atoms in the primitive cell, and didn't keep that symmetry.", "Through its 6 O, Ga shares edges with 1 W and 1 Mo, and corners with 4 W and 4 Mo. Through its 6 O, W shares edges with 1 Ga and 1 Mo, and corners with 4 Ga and 4 Mo. Through its 6 O, Mo shares edges with 1 Ga and 1 W, and corners with 4 Ga and 4 W.", "The formation energy is relative to α-Ga, W's fitted energy, Mo's fitted energy and O₂'s fitted energy.", "Occupations of the d shells' natural orbitals, out of 1 for each spin, with U = 2.7 eV on Mo and 3 eV on W: W, majority 0.96, 0.38, 0.36, 0.33, 0.29 and minority 0.36, 0.35, 0.26, 0.24, 0.15; Mo, majority 0.98, 0.96, 0.37, 0.33, 0.28 and minority 0.33, 0.31, 0.20, 0.15, 0.11.", "The electrons with a U may settle in several states, and this is the lowest that a search found in this cell. The orbitals with a U have less symmetry than the starting structure, and the atoms were free to follow.", "The band gap is indirect, from the zone-boundary point k = (0, 0, 0.5) to the zone-boundary point k = (0.5, 0, 0). The least direct gap lies at the zone-boundary point k = (0.5, 0, 0). Here k is in the reciprocal axes of the conventional cell.", "A U works against bonds between atoms of Mo or W, and favours moments in their place. In our tests the U stretched the Mo–Mo pairs of four halides 0.6 to 0.7 Å beyond their measured lengths, which r²SCAN alone missed by 0.2 to 0.3. It stretched two other crystals' by 0.2, and left several as they were. In this crystal, atoms of Mo or W have moments, and their polyhedra share edges or faces. Not all such neighbours really bond. But if these do, their moments, their couplings and the gap may be false, and a form with shorter bonds may be more stable. An oxide may also seem much more stable than it is: of 36 with such moments, the U lowered the energy above the hull in 28, and by over 100 meV per atom in 11."]}, "run_times": {"relaxation_and_ground_state": ["The learned potential PET-MAD, first guess at the structure, which DFT may not use (18 atoms): 12 s on 4 vCPUs (AMD EPYC).", "r²SCAN+U single point, 24 runs: from 11 s (18 atoms, 75 k-points, light settings) to 44 s (18 atoms, 192 k-points, spin-polarised) on 4 vCPUs (AMD EPYC), summing to 11 min.", "r²SCAN+U single point, 31 runs (spin-polarised): from 12 s (18 atoms, 48 k-points, light settings) to 83 s (36 atoms, 96 k-points) on 16 vCPUs (AMD EPYC), summing to 12 min.", "r²SCAN+U search for the lowest filling of the orbitals, 3 runs (18 atoms, 18 k-points, spin-polarised, light settings): 65 s to 3.6 min each on 4 vCPUs (AMD EPYC), summing to 8.0 min.", "r²SCAN+U search for the lowest filling of the orbitals (36 atoms, 12 k-points, spin-polarised, light settings): 25 s on 16 vCPUs (AMD EPYC).", "r²SCAN+U relaxation, 18 runs (spin-polarised): from 13 s (18 atoms, 100 k-points, 2 steps) to 2.1 min (36 atoms, 96 k-points, 2 steps) on 16 vCPUs (AMD EPYC), summing to 18 min.", "r²SCAN+U single point with band energies, 3 runs (18 atoms, spin-polarised): from 12 s (36 k-points, bands at 14 k-points) to 65 s (196 k-points, bands at 179 k-points) on 16 vCPUs (AMD EPYC), summing to 1.9 min.", "r²SCAN+U+SOC single point with band energies (18 atoms, 36 k-points, bands at 14 k-points): 1.8 min on 16 vCPUs (AMD EPYC).", "Together these used 10 vCPU-hours."]}}